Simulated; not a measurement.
{"material": "TiSi2", "space_group": "Cmcm (63)", "method": "Plane-wave PAW DFT in our DFT code, on a perfect, fully ordered crystal, which may really be disordered, or stable only at another pressure or temperature. The main method, r²SCAN, relaxed it at 0 K within its space group, and searched its primitive cell for a lower electronic or magnetic state. Its Fermi surface is in r²SCAN, PBEsol, LAK (the meta-GGA of Lebeda, Aschebrock and Kümmel) and HSE06, all from that structure and any moments, with no further search. Spin–orbit coupling is left out unless it's named. The interpolated bands were cut into sheets at a row of energies, for a thermal mean at 295 K, and Chambers's formula was summed over the electrons' semiclassical orbits on them, without magnetic breakdown. Except in any section on phonons, the scattering isn't calculated. Every state is assumed to have either the same mean free path λ or the same relaxation time, whose size then cancels from the weak-field Hall coefficient.", "definitions": "The Hall tensor R is that of E = (R B) × J, and is negative for electrons. Its mean is a third of its trace. The Hall density is 1/|eR|, from that mean, and counts the carriers only for a single round pocket. ρλ is the resistivity times an equal path, and its mean is that of the mean conductivity. The Hall mobility is the size of the mean R over the mean resistivity, so in an anisotropic metal it mixes directions. It's left out where the anisotropy is extreme, or puts it above the mobility for every choice of axes. The ballistic conductance is per area of the named plane. x lies along a, y in the plane of a and b, and z at right angles to both.", "tests": "Our tests, as shares of a Hall tensor's largest component (or of 0.5e-10 m³/C, if that is more), for assumed scattering: in the main method, finer meshes and sheets moved about 4,000 metals' tensors at 0 K by a median 0.3%, about one in 100 by over 10%, and the worst by 56%. Our own sum over the triangles stands in for the orbits where the usual sheets failed, where ρλ differs over tenfold between directions, or where the tensors at 0 and 295 K lie very far apart. In PBEsol, VASP with BoltzTraP2 repeated 131 cells of up to 8 atoms within a median 2.5% for equal paths and 5% for equal times, though a tenth were over about 20% off, and the worst 73%. The finer settings moved the mean transverse magnetoresistance at 100 T nm by a median 0.3% of itself and up to 20%, where it's over 0.001%. HSE06's k-mesh is twice as coarse as the others', and neither it nor the phonons' meshes were tested.", "lab_check": "Our Hall coefficients missed their lab check, which was fixed beforehand for equal paths. In 15 nonmagnetic compounds at room temperature, two of them silicides and none an aluminide, the main method's differed from the measured ones by a median 59%, with one sign wrong, and 5 of 14 elements' signs were wrong too. For equal times the compounds' differed by 57%, with no sign wrong. With the phonons' own scattering they differed by 39%, with no sign wrong, in the 14 that gave a value. Most of the measurements are of films or were read off figures, and three doubtful ones were left out. Other studies of three of our worst misses, which we looked for only afterwards, differ from those used by up to tenfold and lie nearer to ours, so these figures may overstate our errors up to twofold.", "series": ["The Si–Ti system: Hall coefficients", "Crystals in Cmcm with 2+2 Si and 2 X in the primitive cell: Hall coefficients"], "doubts": ["Some of these results are doubtful; see the notes after them."], "with_the_phonons'_scattering": {"method": "The linearised Boltzmann equation was solved at 295 K, at each functional's own 0 K lattice and without spin–orbit coupling, with harmonic phonons and their couplings from density-functional perturbation theory. It leaves out thermal expansion, anharmonicity, defects and all other scattering. The mean free path is ρλ over the resistivity, averaged over three axes.", "by_method": {"r²SCAN": {"Hall_coefficient_1e-10_m3_C": {"field along a": -14.7, "field along b": -0.601, "field along c": -5.24, "mean": -6.86}, "resistivity_uohm_cm": {"along a": 13.8, "along b": 36.8, "along c": 13.0, "mean": 17.0}, "mean_free_path_nm": 13.0, "Hall_mobility_cm2_V_s": 40.0, "cell_lengths_A": [3.527, 13.514, 3.565]}}, "the_resistivity's_lab_check": "This method missed its lab check. At room temperature the main method differed from the measured phonon-limited resistivities of 10 compounds by a factor of 1.6 on average (7 too low). Studies of one compound can differ by 70%. It differed from 16 less certain values, most of which include defects' resistance, by a factor of 1.9 on average (15 too low)."}, "Hall_coefficient_at_295_K_for_assumed_scattering_1e-10_m3_C": {"r²SCAN": {"equal_mean_free_paths": {"field along a": -8.47, "field along b": 0.409, "field along c": -1.77, "mean": -3.28}, "equal_relaxation_times": {"field along a": -13.6, "field along b": -1.4, "field along c": -4.05, "mean": -6.35}}, "PBEsol": {"equal_mean_free_paths": {"field along a": -8.49, "field along b": 0.388, "field along c": -1.56, "mean": -3.22}, "equal_relaxation_times": {"field along a": -13.1, "field along b": -1.31, "field along c": -4.19, "mean": -6.19}}, "LAK": {"equal_mean_free_paths": {"field along a": -8.36, "field along b": 0.441, "field along c": -2.01, "mean": -3.31}, "equal_relaxation_times": {"field along a": -13.5, "field along b": -1.22, "field along c": -4.1, "mean": -6.29}}, "HSE06": {"equal_mean_free_paths": {"field along a": -8.47, "field along b": 0.016, "field along c": -0.788, "mean": -3.08}, "equal_relaxation_times": {"field along a": -14.1, "field along b": -1.88, "field along c": -3.88, "mean": -6.63}}}, "its_mean_for_equal_paths": {"sign": "All 4 methods with a value have it negative, though they share that assumption.", "range_across_methods_1e-10_m3_C": 0.23, "as_percent_of_their_mean_size": 7.1}, "from_that_mean": {"r²SCAN": {"sign": "as of electrons", "Hall_density_1e22_per_cm3": 1.9, "Hall_density_per_atom": 0.27, "Hall_mobility_for_each_nm_of_path_cm2_V_s": 1.44}, "PBEsol": {"sign": "as of electrons", "Hall_density_1e22_per_cm3": 1.94, "Hall_density_per_atom": 0.274, "Hall_mobility_for_each_nm_of_path_cm2_V_s": 1.43}, "LAK": {"sign": "as of electrons", "Hall_density_1e22_per_cm3": 1.88, "Hall_density_per_atom": 0.267, "Hall_mobility_for_each_nm_of_path_cm2_V_s": 1.47}, "HSE06": {"sign": "as of electrons", "Hall_density_1e22_per_cm3": 2.02, "Hall_density_per_atom": 0.287, "Hall_mobility_for_each_nm_of_path_cm2_V_s": 1.32}}, "by_band_in_r²SCAN_for_equal_paths": {"about": "The bands near the Fermi level, upwards in energy, but for those with next to no part. Two that a screw axis sticks together on a face of the zone count as one.", "bands": [{"percent_of_the_conductivity": 48.3, "part_of_the_mean_Hall_coefficient_1e-10_m3_C": 6.76}, {"percent_of_the_conductivity": 51.7, "part_of_the_mean_Hall_coefficient_1e-10_m3_C": -10.0}]}, "magnetoresistance": {"about": "The rise of the resistivity in a field, in % and to no finer than 0.001, for equal paths. It depends only on the field times the path. A mean is over fields and currents along x, y and z. These values have no lab check.", "transverse_mean": {"r²SCAN": {"100 T nm": 2.4, "1000 T nm": 59.0}, "PBEsol": {"100 T nm": 2.5, "1000 T nm": 58.0}, "LAK": {"100 T nm": 2.3, "1000 T nm": 59.0}, "HSE06": {"100 T nm": 2.5, "1000 T nm": 61.0}}, "longitudinal_mean": {"r²SCAN": {"100 T nm": 1.6, "1000 T nm": 31.0}, "PBEsol": {"100 T nm": 1.6, "1000 T nm": 30.0}, "LAK": {"100 T nm": 1.5, "1000 T nm": 33.0}, "HSE06": {"100 T nm": 1.6, "1000 T nm": 31.0}}, "in_r²SCAN_at_100_T_nm": {"field along x": {"current along x": 1.7, "current along y": 1.6, "current along z": 1.4}, "field along y": {"current along x": 4.2, "current along y": 1.8, "current along z": 2.8}, "field along z": {"current along x": 2.2, "current along y": 2.0, "current along z": 1.2}}}, "Fermi_surface": {"r²SCAN": {"rho_lambda_1e-16_ohm_m2": {"along a": 18.8, "along b": 42.2, "along c": 18.1, "mean": 22.7}, "mean_speed_1e5_m_s": 5.1, "ballistic_conductance_1e15_S_m2": {"(001)": 0.375, "(100)": 0.362, "(010)": 0.218, "(110)": 0.356, "(101)": 0.379, "(011)": 0.368, "(111)": 0.375}}, "PBEsol": {"rho_lambda_1e-16_ohm_m2": {"along a": 18.6, "along b": 39.8, "along c": 18.3, "mean": 22.5}, "mean_speed_1e5_m_s": 4.82, "ballistic_conductance_1e15_S_m2": {"(001)": 0.374, "(100)": 0.367, "(010)": 0.227, "(110)": 0.361, "(101)": 0.38, "(011)": 0.368, "(111)": 0.376}}, "LAK": {"rho_lambda_1e-16_ohm_m2": {"along a": 18.8, "along b": 43.3, "along c": 17.7, "mean": 22.6}, "mean_speed_1e5_m_s": 5.25, "ballistic_conductance_1e15_S_m2": {"(001)": 0.382, "(100)": 0.365, "(010)": 0.216, "(110)": 0.358, "(101)": 0.383, "(011)": 0.375, "(111)": 0.379}}, "HSE06": {"rho_lambda_1e-16_ohm_m2": {"along a": 19.5, "along b": 44.2, "along c": 18.4, "mean": 23.4}, "mean_speed_1e5_m_s": 5.95, "ballistic_conductance_1e15_S_m2": {"(001)": 0.366, "(100)": 0.348, "(010)": 0.207, "(110)": 0.343, "(101)": 0.37, "(011)": 0.359, "(111)": 0.366}}}, "at_0_K": {"Hall_coefficient_1e-10_m3_C": {"r²SCAN": {"equal_mean_free_paths": {"field along a": -8.4, "field along b": 0.896, "field along c": -2.58, "mean": -3.36}, "equal_relaxation_times": {"field along a": -13.7, "field along b": -1.52, "field along c": -4.13, "mean": -6.47}}}, "largest_change_of_a_component_with_finer_meshes_and_sheets_in_r²SCAN": {"equal_mean_free_paths": {"1e-10_m3_C": 0.007, "percent_of_the_largest_component": 0.1}, "equal_relaxation_times": {"1e-10_m3_C": 0.008, "percent_of_the_largest_component": 0.1}}}, "copper_calculated_likewise": {"Hall_coefficient_at_295_K_1e-10_m3_C": {"with_the_phonons'_scattering": {"r²SCAN": -0.399, "PBEsol": -0.389, "RPBE": -0.477}, "equal_mean_free_paths": {"r²SCAN": -0.357, "PBEsol": -0.358, "LAK": -0.35, "HSE06": -0.375}, "equal_relaxation_times": {"r²SCAN": -0.452, "PBEsol": -0.453, "LAK": -0.444, "HSE06": -0.472}}, "transverse_magnetoresistance_at_100_T_nm_percent": {"r²SCAN": 0.027, "PBEsol": 0.027, "LAK": 0.027, "HSE06": 0.028}}, "structure_in_r²SCAN": {"conventional_cell": {"lengths_A": [3.527, 13.5142, 3.565], "angles_deg": [90.0, 90.0, 90.0]}, "primitive_vectors_A": [[1.7635, -6.7571, 0.0], [1.7635, 6.7571, 0.0], [0.0, 0.0, 3.565]], "fractional_sites": [["Ti", 0.8968, 0.1032, 0.75], ["Ti", 0.1032, 0.8968, 0.25], ["Si", 0.5583, 0.4417, 0.75], ["Si", 0.4417, 0.5583, 0.25], ["Si", 0.2497, 0.7503, 0.75], ["Si", 0.7503, 0.2497, 0.25]]}, "notes_on_the_results": {"doubts": ["For a field along at least one axis, the Hall coefficient's sign depends on the scattering.", "In r²SCAN its bands' parts of the mean Hall coefficient for equal paths nearly cancel, so unequal scattering could change even its sign.", "In r²SCAN its ρλ differs 2.3-fold between directions, so a polycrystal's Hall coefficient can lie far from this mean."]}, "run_times": ["r²SCAN relaxation of the crystal, with a search for lower electronic states, in our DFT code (6 atoms): 120 s on 16 vCPUs (AMD EPYC).", "r²SCAN Fermi sheets at 295 K, with their orbits in a magnetic field, in our DFT code (6 atoms): 110 s on 16 vCPUs (AMD EPYC).", "r²SCAN Fermi sheets at 0 K, with their orbits in a magnetic field, in our DFT code, 2 runs (6 atoms): 15 to 43 s each on 16 vCPUs (AMD EPYC).", "PBEsol Fermi sheets at 295 K, with their orbits in a magnetic field, in our DFT code (6 atoms): 79 s on 16 vCPUs (AMD EPYC).", "LAK Fermi sheets at 295 K, with their orbits in a magnetic field, in our DFT code (6 atoms): 147 s on 16 vCPUs (AMD EPYC).", "HSE06 Fermi sheets at 295 K, with their orbits in a magnetic field, in our DFT code (6 atoms): 192 s on 16 vCPUs (Intel Xeon).", "r²SCAN phonons and their Hall coefficient, in our DFT code (6 atoms): 1,935 s on 32 vCPUs (Intel Xeon)."]}